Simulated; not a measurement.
{"formula": "RbMo3S3", "space_group": "P6_3/m", "property": "band gap", "method": {"name": "HSE06, without phonons or spin–orbit coupling", "program": "dft", "known_error": "In our tests HSE06 closed several narrow gaps, of up to 0.3 eV, and an optical one of 0.75 eV. A zero can also be false where the real crystal has a lower symmetry."}, "notes": ["The calculation keeps the crystal's symmetry, so it could miss a gap that needs orbitals or charges to order, or atoms to pair."], "caution": "The crystal's structure or ground state is in some doubt; see the notes after the results.", "structure": {"cell": {"a": 9.101, "c": 4.423}, "sites": [["Rb", "2c", "1/3", "2/3", 0.25], ["Mo", "6h", 0.0286, 0.1797, 0.25], ["S", "6h", 0.341, 0.2848, 0.25]], "relaxed_in": "r²SCAN", "starting_structure": "a calculated one from the Materials Project"}, "values": {"band_gap_eV": 0.0}, "ground_state": {"method": "r²SCAN", "program": "dft", "energy_above_hull_meV_per_atom": 0, "band_gap_eV": 0.0, "magnetic_order": "none"}, "notes_on_the_results": {"notes": ["The bands touch, cross or nearly do, so any gap is under 0.05 eV.", "The band edges aren't followed once the gap has closed, so how far the bands overlap or have crossed is unknown.", "The remaining notes are on the crystal's structure and ground state.", "The ground state's bands, in r²SCAN, touch or overlap only slightly, and that functional can close a real gap."]}, "run_times": {"this_property": ["HSE06 single point with band energies (14 atoms, 54 k-points, bands at 3 k-points): 81 s on 16 vCPUs (AMD EPYC).", "HSE06 single point (14 atoms, 54 k-points): 50 s on 16 vCPUs (AMD EPYC).", "Together these used 35 vCPU-minutes."]}}